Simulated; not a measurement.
{"formula": "Nb3Au", "space_group": "Pm-3n", "property": "sound speeds, the Debye temperature, and rough estimates of the thermal conductivity", "method": {"name": "Christoffel's equation for sound, starting from the crystal as relaxed in OFR2", "program": "VASP 6.6.1", "run_in": "OFR2", "by_quantity": ["Debye temperature, longitudinal speed of sound, transverse speed of sound: OFR2, from the elastic constants"], "in_general": "The elastic constants, from strained cells in the ground state's own method, give the speeds and the Debye temperature. Cahill's model gives the conductivity of a glass, and Slack's formula a rough one for the crystal, with no scattering calculated and the anharmonicity guessed from Poisson's ratio. In our test on 51 measured crystals, with r²SCAN's elastic constants, Slack's was typically off by a factor of 2.6, either way. The ground state's own program gives the stresses. Our own scripts fit the elastic constants to them, and apply the published formulas."}, "structure": {"cell": {"a": 5.197}, "sites": [["Nb", "6c", 0.25, 0, 0.5], ["Au", "2a", 0, 0, 0]], "relaxed_in": "OFR2", "starting_structure": "a measured one from the Crystallography Open Database"}, "values": {"longitudinal_sound_speed_of_a_polycrystal_in_km/s": 5.04, "shear_sound_speed_of_a_polycrystal_in_km/s": 2.43, "Debye_mean_of_the_sound_speeds_in_km/s": 2.66, "highest_sound_speed_in_any_direction_in_km/s": 5.68, "lowest_sound_speed_in_any_direction_in_km/s": 1.94, "acoustic_impedance_of_a_polycrystal_in_MRayl": 56.7, "Debye_temperature_from_the_elastic_constants_in_K": 305, "least_lattice_thermal_conductivity_at_300_K_by_Cahill's_model_in_W/(m_K)": 0.74, "lattice_thermal_conductivity_at_300_K_by_Slack's_formula_in_W/(m_K)": null}, "notes_on_the_results": {"notes": ["Sound, from the elastic constants by VASP's OFR2: in a polycrystal 5.04 km/s lengthwise and 2.43 in shear, from a bulk modulus of 197 GPa, a shear modulus of 66.5 GPa and a density of 11.26 g/cm³. Its acoustic impedance is 56.7 MRayl.", "The three waves' speeds in km/s are 5.68, 1.94 and 1.94 along a. Over all directions they range from 1.94 to 5.68.", "Debye temperature: 305 K, from a mean speed of 2.66 km/s, which is over the single crystal's directions and weights the slowest waves most.", "Cahill's model gives 0.74 W/(m K) at 300 K for the conductivity that its lattice would have as a glass, which is roughly the least that it could have.", "In OFR2 it is a metal, whose electrons carry and scatter heat, so Slack's estimate is left out."]}, "run_times": {"this_calculation": ["The learned potential PET-OMat, finite-difference Hessian to precondition DFT's relaxation, 2 runs (8 atoms): 11 to 12 s each on 4 vCPUs (AMD EPYC).", "VASP, OFR2 relaxation in a fixed cell for the elastic constants, 2 runs (8 atoms, 13×13×13 k-mesh): 58 min (8 steps) and 62 min (4 steps) on 32 vCPUs (AMD EPYC).", "Together these used 64 vCPU-hours."]}}